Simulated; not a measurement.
{"formula": "Ca2ZnN2", "space_group": "I4/mmm", "property": "point defect", "of": {"defect": "N vacancy"}, "method": {"name": "r²SCAN supercell at one k-point, searched from several starting structures in PBEsol, corrected for its size, and set against HSE06's band edges", "program": "VASP 6.6.1, with our DFT code for the band edges and the permittivity, and pydefect 0.10.1 for the correction", "known_error": "Seven anion vacancies' levels were 0.6 eV from measured ones on average; formation energies were 0.5 eV off for Schottky and Frenkel pairs, nearly all in halides, and a like calculation of neutral oxygen vacancies was 0.8 eV off."}, "notes": ["Charges from +3 to +1 were calculated, in a supercell of 60 atoms whose images lie 10.1 Å apart. There, at one mean-value k-point, away from Γ, VASP relaxed four defect structures with PBEsol, and then, with r²SCAN, the best at each charge that the defect held. A relaxation stops, often at its first step in the second functional, once it is predicted to gain under 4 meV more in the first or 8 meV in the second, and that gain is counted. One that runs out of steps may have up to 50 meV left. The size correction (after Kumagai and Oba) uses a static permittivity of 14.0 to 14.1 by axis."], "caution": "Some of these results are doubtful; see the notes after them.", "structure": {"cell": {"a": 3.571, "c": 12.503}, "sites": [["Ca", "4e", 0, 0, 0.3369], ["Zn", "2a", 0, 0, 0], ["N", "4e", 0, 0, 0.1456]], "relaxed_in": "r²SCAN", "starting_structure": "a measured one from the Crystallography Open Database"}, "values": {"host_band_gap_eV": 1.65, "stable_charges": [1, 0], "further_charges_may_be_stable": true, "transition_levels": [{"charges": "+1/0", "above_valence_band_eV": 1.56, "below_conduction_band_eV": 0.08, "kind": "shallow donor"}], "formation_energy_with_fermi_level_at_valence_band_top_eV": {"+1": -0.85, "0": 0.71}, "formation_energy_with_fermi_level_in_mid_gap_eV": -0.03, "growth_for_these_energies": {"favours_the_defect": "most", "chemical_potentials_from_elements_at_0_K_eV": {"N": -1.46}, "in_equilibrium_with": ["solid Ca₂N from the Materials Project", "solid CaZn₅ from the Materials Project"]}, "opposite_growth": {"chemical_potentials_from_elements_at_0_K_eV": {"N": -1.03}, "in_equilibrium_with": ["N₂ gas at 1000 K and 1 bar"], "adds_to_formation_energy_eV": 0.43}}, "ground_state": {"method": "r²SCAN", "program": "our DFT code", "energy_above_hull_meV_per_atom": 0, "magnetic_order": "none"}, "notes_on_the_results": {"notes": ["Aligned by the mean electrostatic potential, HSE06's valence-band top lies 0.48 eV below r²SCAN's, and its conduction-band bottom 0.15 eV above r²SCAN's, whose gap is 1.01 eV with the supercell's settings. Unless it is said below, a deep level stays put while those edges move, so its depth changes by that edge's shift.", "The level (+1/0) is shallow: no supercell had that charge, and a hydrogen-like model with a calculated band mass of 1.2 free-electron masses binds it by roughly 0.083 eV.", "At a charge of +1, its nearest Zn (at first 1.82 Å away) moves about 0.1 Å inwards.", "No run was made at a charge of 0, so a deeper state there isn't ruled out. No run was made at a negative charge, since the search stops where PBEsol shows no level of the defect's own for more electrons, so such a state isn't ruled out.", "N₂ is taken as no richer than at 1000 K and 1 bar, and all else is at 0 K. With the Fermi level less than 0.85 eV above the valence-band top its energy is below zero, so it would form until it had pushed the Fermi level back.", "The remaining notes are on the crystal's structure and ground state.", "At its size, the gap in r²SCAN is typically 20 to 40% too narrow, by our tests, and can be under half the real one."]}, "run_times": {"this_property": ["Our DFT code, r²SCAN single point (5 atoms, 147 k-points): 5 s on 4 vCPUs (AMD EPYC).", "Our DFT code, HSE06 single point with band energies (5 atoms, 243 k-points, bands at 4 k-points): 34 s on 16 vCPUs (AMD EPYC).", "Our DFT code, r²SCAN single point with band energies (5 atoms, 243 k-points, bands at 4 k-points): 5 s on 4 vCPUs (AMD EPYC).", "Our DFT code, r²SCAN DFPT Γ-point phonons, permittivity and Born charges with their ground state (5 atoms, 288 k-points, further k-points of its own for the field's response): 30 s on 4 vCPUs (Intel Xeon 6975P-C).", "pydefect, finite-size charge corrections, 5 runs: 2 to 3 s each on 4 vCPUs (Intel Xeon), summing to 11 s.", "Its runs, timed or not, include those on the perfect crystal, and any on an element, but not those behind its hull of competing phases."]}}